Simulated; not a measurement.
{"property": "adsorption energy", "adsorbate": "Ti(OMe)4", "adsorbate_name": "tetramethoxotitanium", "adsorbate_formula": "C4H12O4Ti", "surface": "bare Cu(111)", "series": ["Adsorption of compounds of Ti on bare Cu(111), changing the ligands", "Adsorption of the compounds M(OMe)4 on bare Cu(111), changing the central atom M", "Adsorption of Ti(OMe)4 on the close-packed faces of bare metals, changing the metal", "Adsorption of Ti(OMe)4 on the metals, nitrides and oxides that meet in selective deposition, changing the surface"], "definition": "The energy of the slab with one adsorbate, less those of the relaxed clean slab and the free adsorbate, so that a negative one means binding. It has no zero-point, thermal or spin–orbit term.", "method": "Plane-wave PAW DFT, with a dipole correction and Gaussian smearing of 0.2 eV, extrapolated to none. r²SCAN+rVV10 relaxed the slabs at a cutoff of 570 eV with a shifted 2×2 mesh, and their energies are single points with a shifted 4×4 mesh. rev-vdW-DF2 and vdW-DF2 each relaxed the lowest structure and its references again, with no search of its own (so a looser form may be lower in it) and with the slab scaled to its own lattice, at 510 eV (570 for vdW-DF2). The free adsorbate is in a box, at Γ with 0.01 eV of smearing, relaxed from a conformer that the learned potential OrbMol chose. The DFT code's cutoffs are the middle of a smooth edge, and its single points have its search for lower electronic states. The slab's runs have no spin, and that with the adsorbate was tested for a magnetic state.", "slab": "The slab was cut from the bulk crystal, with 4 atomic layers. The lowest 2 are held at the bulk's places. Its cell has 64 Cu, and one adsorbate on one side, which is 1.14 per nm².", "search": "The learned potential PET-MAD with D3 and another learned potential proposed poses from 240 starts and 48 further moves. DFT took a few steps in 10 trials, and went on to relax 4. The search was for the whole molecule, and didn't look for its reactions, whose products may lie much lower. Starts were put in contact, so a barrier may lie between the gas and a structure here.", "known_errors": "Against 16 measured energies of NH₃ and small organic molecules on Cu, Ag, Au and Pt, r²SCAN+rVV10 failed our check. It missed them by 0.22 eV on average (31% of their mean), always binding too strongly, and changes between like cases by 0.22 eV (42%). The other methods' errors in the energies were 11% in rev-vdW-DF2, 34% in vdW-DF2 and 55% in RPBE (4 cases). None of those adsorbates had Ti. Against the RPA on its own structures, on Cu, Ru, Mo and TiN, r²SCAN+rVV10 bound molecules more strongly by 0.42 eV on average (44%, in 38 cases), and atoms and radicals by 0.45 eV (12%, in 17). rev-vdW-DF2 did so by 21% and 13%. In 70 random cases, two searches that were at least as thorough as this one differed by over 0.05 eV in five (by up to 1.2 eV, or about 50%), and in a sixth only one of them found a minimum with the molecule whole. So a lower structure is missed in a few per cent or more. In 25 cases, 1.3 to 2 times the area moved the energy by 0.02 eV on average (1%), and 0.19 at most. On ten metallic faces two more held layers moved CO's and O's energies by 0.06 eV on average (2%), and by 0.13 at most.", "notes": ["The energies count from a single molecule, but its vapour can be largely dimers or larger clusters, from which it would bind less strongly."], "adsorption_energy_eV": {"r²SCAN+rVV10": -1.25, "rev-vdW-DF2": -0.83, "vdW-DF2": -0.62}, "agreement": "The 3 functionals agree on the sign. They span 0.63 eV, or 50% of r²SCAN+rVV10's value.", "log10_of_the_desorption_rate_per_s": {"about": "Only an estimate, which takes the binding energy for the barrier. Its prefactor of 1e16 per second is assumed, and could be off by two or three powers of ten. Each 0.1 eV of error in the energy is about another, and r²SCAN+rVV10 mostly binds too strongly, so the true rate is probably higher, and may lie outside the range. A reaction may come first.", "150 °C": {"r²SCAN+rVV10": 1, "range_over_the_functionals": [1, 9]}, "300 °C": {"r²SCAN+rVV10": 5, "range_over_the_functionals": [5, 11]}}, "in_r²SCAN+rVV10": {"geometry": {"about": "A bond here is a distance within 0.4 Å of the sum of two covalent radii, or 0.3 Å with H.", "binding": "2 of its O are each bonded to 1 Cu of the surface; its Ti is bonded to 1 Cu of the surface.", "bonds_to_the_surface": {"adsorbate O (which had bonds to 1 C and 1 Ti) to surface Cu": {"ang": [2.11, 2.11], "bond_index_ICOBI": [0.11, 0.11]}, "adsorbate Ti (which had bonds to 4 O) to surface Cu": {"ang": [3.17], "bond_index_ICOBI": [0.08]}}, "height_of_its_lowest_O_over_the_outermost_Cu_ang": 2.22, "its_most_changed_bonds_free_and_adsorbed_ang": {"Ti–O": [[1.804, 1.864], [1.804, 1.863], [1.804, 1.771], [1.804, 1.814]], "C–O": [[1.401, 1.42], [1.401, 1.419], [1.401, 1.412], [1.401, 1.395]]}, "largest_move_in_the_slab_but_for_H_ang": {"Cu": 0.14}, "shortest_distance_to_its_periodic_images_ang": 3.01}, "parts_of_the_energy_eV": {"straining_the_slab": 0.11, "straining_the_adsorbate": 0.33, "between_its_periodic_images_without_the_slab": -0.03, "joining_the_two_in_those_shapes": -1.66}, "rVV10's_term_within_the_whole_eV": -0.74, "bader_charges_e": {"net_on_the_adsorbate's_atoms": -0.11, "at_its_closest_bonds_before_and_after": {"adsorbate O (which had bonds to 1 C and 1 Ti)": [-1.17, -1.18], "adsorbate Ti (which had bonds to 4 O)": [2.26, 2.22], "surface Cu": [-0.03, 0.13]}}, "dipole_of_the_free_adsorbate_debye": 0.04, "work_function_clean_and_covered_eV": [4.93, 3.65], "d_band_centre_of_the_clean_site_from_the_fermi_level_eV": {"Cu": -2.6}, "other_relaxed_structures": [{"binding": "3 of its O are each bonded to 1 Cu of the surface.", "closest_bonds": ["adsorbate O (which had bonds to 1 C and 1 Ti) to surface Cu, 2.20 Å", "adsorbate O (which had bonds to 1 C and 1 Ti) to surface Cu, 2.20 Å"], "energy_from_the_same_zero_eV": -1.22}], "structure": {"about": "In Å, from the slab's nearest atom, with z along the outward normal.", "cell_ang": [[10.07, 0.0, 0.0], [-5.035, 8.721, 0.0], [0.0, 0.0, 30.0]], "adsorbate": ["Ti 1.30 -0.74 2.69", "C 1.81 -3.67 2.77", "O 1.36 -2.51 2.09", "H 2.81 -3.95 2.41", "H 1.86 -3.48 3.85", "H 1.12 -4.49 2.56", "C -0.99 1.16 2.77", "O -0.20 0.20 2.09", "H -0.70 2.17 2.45", "H -0.85 1.07 3.85", "H -2.05 1.00 2.51", "C -0.52 -1.75 4.67", "O 0.69 -1.08 4.36", "H -0.83 -1.47 5.68", "H -0.38 -2.83 4.64", "H -1.32 -1.48 3.97", "C 4.02 0.82 3.10", "O 2.81 0.13 2.96", "H 4.25 0.94 4.16", "H 3.95 1.80 2.62", "H 4.83 0.26 2.62"], "nearest_atoms_of_the_slab": ["Cu 0.00 0.00 0.00", "Cu 1.29 -2.24 0.00", "Cu 2.55 -4.41 -0.18", "Cu -1.25 2.18 -0.18", "Cu 5.05 -0.03 -0.14", "Cu 3.79 2.15 -0.14", "Cu -2.53 -0.04 -0.16", "Cu 0.00 -4.41 -0.16", "Cu 2.54 -0.03 -0.14", "Cu 3.82 -2.21 -0.15", "Cu 1.29 2.18 -0.15", "Cu -3.77 2.15 -0.16", "Cu 5.06 -4.39 -0.13", "Cu -1.27 -2.23 -0.15"]}}, "as_the_other_functionals_relaxed_it": {"rev-vdW-DF2": {"lattice_longer_by_percent": 1.3, "bond_from_its_O_to_Cu_ang": 2.18}, "vdW-DF2": {"lattice_longer_by_percent": 5.4, "binding": "No atom of it is within bonding distance of the surface, and it has no ordinary hydrogen bond.", "distance_from_its_O_to_Cu_ang": 2.69}}, "orbital_levels_from_the_vacuum_eV": {"about": "An empty level within 1.2 eV of the vacuum is left out.", "r²SCAN+rVV10": {"free_adsorbate": {"highest_filled": -6.44, "lowest_empty": -1.54}}}, "runs_below": "They are those on the slab with its adsorbate, and any that ran out of memory. The references' had like inputs, and are left out with their warnings. The first steps were stopped after six on purpose, which the DFT code can call a failure.", "run_times": ["run in the DFT code that needed more memory: 54 s on 8 vCPUs (AMD EPYC).", "relaxations with a learned potential, and not DFT (85 atoms): 46 s on one shared H100.", "search for poses with the learned potential PET-MAD-S 1.6.0 and D3 (85 atoms): 1,169 s on 16 vCPUs (AMD EPYC).", "r²SCAN+rVV10 first steps from several poses in the DFT code, 3 runs (85 atoms): 639 to 1,179 s each on 8 vCPUs (AMD EPYC).", "r²SCAN+rVV10 relaxation, 4 runs (85 atoms): 123 to 945 s each on 8 vCPUs (AMD EPYC).", "r²SCAN+rVV10 single point (85 atoms): 1,132 s on 32 vCPUs (AMD EPYC).", "r²SCAN+rVV10 single point, 2 runs (85 atoms): 406 to 608 s each on 16 vCPUs (AMD EPYC).", "rev-vdW-DF2 relaxation (85 atoms): 744 s on 8 vCPUs (AMD EPYC).", "rev-vdW-DF2 single point (85 atoms): 102 s on 16 vCPUs (AMD EPYC).", "vdW-DF2 relaxation (85 atoms): 819 s on 8 vCPUs (AMD EPYC).", "vdW-DF2 single point (85 atoms): 271 s on 16 vCPUs (AMD EPYC)."]}